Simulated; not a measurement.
{"material": "Hf0.5Zr0.5O2 with Ta on 6.25% of the cation sites and N on 3.12% of the anion sites, stress-free", "series": ["Hf0.5Zr0.5O2 with 2 X on cation sites and 2 N on anion sites, in a cell of 32 formula units, stress-free: the element X changes", "Hf0.5Zr0.5O2 with n Ta on cation sites and n N on anion sites, in a cell of 32 formula units, stress-free: the number n changes", "Fluorite oxides with 2 Ta on cation sites and 2 N on anion sites, in a cell of 32 formula units, stress-free: the host changes"], "method": "Plane-wave PAW DFT in our DFT code, with static nuclei, in a neutral periodic cell of 32 formula units, Hf15Zr15Ta2O62N2. Structures were searched with the learned potential PET-MAD, which also proposed the steps, and relaxed on r²SCAN+rVV10's forces at the k-point (¼, ¼, ¼). Values in r²SCAN, PBEsol and LDA are each relaxed again in that functional, on its own lattice, and HSE06's are single points on the r²SCAN+rVV10 structures. Energies, gaps and charges are taken on four k-points that include Γ, after a search for lower electronic states, which also tries spin in the main method, and in the others if the gap is narrow. A gap is between the last filled and the first empty level there, a defect's included. The smooth cutoff is centred at 570 eV, or 510 eV in HSE06. The cell's edges are free and its angles held, but for the monoclinic phase's own. The polar phase's long axis is a, its polar and spacer layers alternate along b, and its polar axis is c. Space groups are those of the pure oxides. Each phase was tested for a plateau by relaxing its atoms further, towards 0.001 eV/Å, and then its cell if they moved, and any fall of over 0.5 meV per formula unit was kept. The cations are in one fixed quasi-random arrangement. Coordinations are Hoppe's effective ones, with their weighted bond lengths. PET-MAD tried each compensating vacancy or guest anion on each site in turn, separately in each stress-free phase. The search for the tetragonal phase leans against forms in which Hf and Zr lose their eighth bond, and of two searches for a sevenfold phase, one that keeps it whole is preferred to one that half collapses. Two cells' levels are lined up by the mean electrostatic potential at their O atoms. There is no vibrational, surface or interface energy.", "known_errors": ["The checks against measurements give mean differences, for r²SCAN+rVV10 unless another method is named. Our marks were set beforehand. A value's is in brackets, and changes between compositions or stresses have to be within 50% of their size, with 80% going the right way.", "The polar phase's lattice constants, against measured ones of HfO2 with Ce, Y or Zr and of ZrO2: 0.6% off on 16 values (mark 1%). This met our marks.", "The HSE06 gap, against a film of Hf0.5Zr0.5O2: 6% too high on 1 value (mark 10%). This met our marks.", "The tetragonal phase's energy over the monoclinic's at 0 K, against the heats of that change in hot HfO2 and ZrO2: 28% too high on 2 values (mark 30%); the change is 98% off. This missed our marks.", "Whether the dopants with which one lab found a high remanent polarisation (Y, La, Sr, Ba, Nd, Sm and Er) favour polar over monoclinic HfO2, at 6.25%, more than those with a low one (Al, Ga, In, Mg, Co and Ni): 42 of 42 pairs go the right way. This met our marks. The order within either group wasn't tested.", "Which way HfO2's phases move with more Y, Sr, Ba, Mg or Ce, against experiment: 5 of 6 go the right way. This met our marks. The wrong one is Mg's.", "Other dopants weren't checked, nor the effects of vacancies or strain.", "VASP's r²SCAN+rVV10 differs by 6% on 23 energies (of 36 meV per formula unit on average).", "In undoped crystals, on 33 energies (of 47 meV per formula unit on average), the differences from the RPA are 6% for r²SCAN+rVV10, 33% for r²SCAN, 13% for PBEsol, 35% for LDA and 50% for HSE06.", "A doped cell's stress-free phases are searched twice, the second time harder. So a lower form may remain.", "Another quasi-random arrangement of the dopants changed 84 energies between phases by 24% on average, and 28 meV per formula unit at most."], "doubts": ["Some of these results are doubtful; see the notes after them."], "energy_over_the_polar_phase_meV_per_formula_unit": {"monoclinic (P2₁/c)": {"r²SCAN+rVV10": -45.2, "r²SCAN": -62.3, "PBEsol": -62.9, "LDA": -51.0, "HSE06": -73.3, "methods_agree_on_the_sign": "yes"}, "antipolar orthorhombic (Pbca)": {"r²SCAN+rVV10": -14.7, "r²SCAN": -10.7, "PBEsol": -12.4, "LDA": -14.3, "HSE06": -8.8, "methods_agree_on_the_sign": "yes"}, "tetragonal (P4₂/nmc)": {"r²SCAN+rVV10": 51.4, "r²SCAN": 49.1, "PBEsol": 51.1, "LDA": 44.3, "HSE06": 50.5, "methods_agree_on_the_sign": "yes"}, "non-polar orthorhombic (Pbcn)": {"r²SCAN+rVV10": 75.1, "r²SCAN": 33.8, "PBEsol": 76.7, "HSE06": 10.4, "methods_agree_on_the_sign": "yes among these, but there is no value in LDA"}}, "lowest_of_these": {"r²SCAN+rVV10": "monoclinic", "r²SCAN": "monoclinic", "PBEsol": "monoclinic", "LDA": "monoclinic", "HSE06": "monoclinic"}, "r²SCAN+rVV10_over_the_polar_phase_in_two_other_quasi_random_arrangements_searched_once_meV_per_formula_unit": [{"monoclinic": -46.9, "antipolar": -17.5, "tetragonal": 56.0, "Pbcn": 79.7}, {"monoclinic": -44.9, "antipolar": -13.6, "tetragonal": 51.4, "Pbcn": 77.1}], "changes": {"from": "Hf0.5Zr0.5O2, stress-free", "the monoclinic (P2₁/c) phase's energy over the polar phase's, in meV per formula unit": {"r²SCAN+rVV10": -6.3, "r²SCAN": -6.6, "PBEsol": -6.5, "LDA": -6.8, "HSE06": -7.7, "methods_agree_on_the_sign": "yes"}, "the antipolar orthorhombic (Pbca) phase's energy over the polar phase's, in meV per formula unit": {"r²SCAN+rVV10": 2.1, "r²SCAN": 2.3, "PBEsol": 1.6, "LDA": 1.6, "HSE06": 1.7, "methods_agree_on_the_sign": "too close to tell"}, "the tetragonal (P4₂/nmc) phase's energy over the polar phase's, in meV per formula unit": {"r²SCAN+rVV10": -2.5, "r²SCAN": -7.3, "PBEsol": 0.6, "LDA": 5.1, "HSE06": -3.7, "methods_agree_on_the_sign": "no"}, "the non-polar orthorhombic (Pbcn) phase's energy over the polar phase's, in meV per formula unit": {"r²SCAN+rVV10": -13.2, "r²SCAN": -12.7, "PBEsol": -8.8, "HSE06": -9.1, "methods_agree_on_the_sign": "yes among these, but there is no value in LDA"}, "the polar phase's gap, in eV": {"r²SCAN+rVV10": -0.64, "r²SCAN": -0.62, "PBEsol": -0.54, "LDA": -0.58, "HSE06": -0.77, "methods_agree_on_the_sign": "yes"}, "the polar phase's last filled and first empty levels, in eV": {"HSE06": [0.51, -0.26]}}, "phases": {"polar orthorhombic (Pca2₁)": {"search": "PET-MAD relaxed 171 starts, of which 171 kept this phase, and r²SCAN+rVV10 refined 18.", "r²SCAN+rVV10": {"a_b_c_A": [5.246, 5.031, 5.06], "volume_per_cation_site_A3": 33.38, "by_element": {"Ta": {"coordination": 6.5, "bond_A": 2.06, "bader_charge_e": 2.95}, "Hf": {"coordination": 6.8, "bond_A": 2.133, "bader_charge_e": 2.73}, "Zr": {"coordination": 6.7, "bond_A": 2.147, "bader_charge_e": 2.68}, "O": {"coordination": 3.4, "bond_A": 2.134, "bader_charge_e": -1.35}, "N": {"coordination": 3.6, "bond_A": 2.1, "bader_charge_e": -1.64}}, "mean_anion_shifts_from_fluorite_A": {"tetragonal_along_a": 0.356, "polar_along_c": 0.284, "antipolar_along_c": 0.28}, "rms_shift_from_the_pure_phase_A": 0.05}, "r²SCAN": {"a_b_c_A": [5.263, 5.041, 5.075]}, "PBEsol": {"a_b_c_A": [5.237, 5.025, 5.053]}, "LDA": {"a_b_c_A": [5.192, 4.988, 5.011]}, "gap_eV": {"r²SCAN+rVV10": 3.94, "r²SCAN": 3.96, "PBEsol": 3.49, "LDA": 3.47, "HSE06": 4.95}, "lowest_sites_found": [{"what": "N", "bonded_sites": ["Hf", "Ta", "Zr", "Zr"], "nearest_dopant_A": 2.1}, {"what": "N", "bonded_sites": ["Hf", "Ta", "Zr", "Zr"], "nearest_dopant_A": 2.1}]}, "monoclinic (P2₁/c)": {"search": "PET-MAD relaxed 171 starts, of which 171 kept this phase, and r²SCAN+rVV10 refined 18.", "r²SCAN+rVV10": {"a_b_c_A": [5.285, 5.106, 5.189], "angles_deg": [90.0, 90.0, 99.3], "volume_per_cation_site_A3": 34.55, "by_element": {"Ta": {"coordination": 6.5, "bond_A": 2.059, "bader_charge_e": 2.95}, "Hf": {"coordination": 6.7, "bond_A": 2.128, "bader_charge_e": 2.72}, "Zr": {"coordination": 6.7, "bond_A": 2.141, "bader_charge_e": 2.67}, "O": {"coordination": 3.4, "bond_A": 2.13, "bader_charge_e": -1.35}, "N": {"coordination": 3.7, "bond_A": 2.122, "bader_charge_e": -1.67}}}, "r²SCAN": {"a_b_c_A": [5.316, 5.128, 5.186], "angles_deg": [90.0, 90.0, 99.5]}, "PBEsol": {"a_b_c_A": [5.286, 5.107, 5.179], "angles_deg": [90.0, 90.0, 99.7]}, "LDA": {"a_b_c_A": [5.235, 5.063, 5.146], "angles_deg": [90.0, 90.0, 99.6]}, "gap_eV": {"r²SCAN+rVV10": 3.86, "r²SCAN": 3.9, "PBEsol": 3.4, "LDA": 3.36, "HSE06": 4.85}, "last_filled_and_first_empty_levels'_shifts_from_the_polar_phase_eV": {"HSE06": [-0.06, -0.16]}, "lowest_sites_found": [{"what": "N", "bonded_sites": ["Hf", "Ta", "Zr", "Zr"], "nearest_dopant_A": 2.1}, {"what": "N", "bonded_sites": ["Hf", "Ta", "Zr", "Zr"], "nearest_dopant_A": 2.2}]}, "antipolar orthorhombic (Pbca)": {"search": "PET-MAD relaxed 171 starts, of which 171 kept this phase, and r²SCAN+rVV10 refined 17.", "r²SCAN+rVV10": {"a_b_c_A": [5.23, 5.005, 5.064], "volume_per_cation_site_A3": 33.14, "by_element": {"Ta": {"coordination": 6.8, "bond_A": 2.066, "bader_charge_e": 2.96}, "Hf": {"coordination": 6.8, "bond_A": 2.135, "bader_charge_e": 2.73}, "Zr": {"coordination": 6.8, "bond_A": 2.151, "bader_charge_e": 2.68}, "N": {"coordination": 3.8, "bond_A": 2.111, "bader_charge_e": -1.64}, "O": {"coordination": 3.4, "bond_A": 2.136, "bader_charge_e": -1.35}}}, "r²SCAN": {"a_b_c_A": [5.24, 5.018, 5.078]}, "PBEsol": {"a_b_c_A": [5.224, 4.999, 5.056]}, "LDA": {"a_b_c_A": [5.185, 4.961, 5.014]}, "gap_eV": {"r²SCAN+rVV10": 3.89, "r²SCAN": 3.89, "PBEsol": 3.4, "LDA": 3.39, "HSE06": 4.91}, "last_filled_and_first_empty_levels'_shifts_from_the_polar_phase_eV": {"HSE06": [-0.12, -0.17]}, "lowest_sites_found": [{"what": "N", "bonded_sites": ["Ta", "Zr", "Zr", "Zr"], "nearest_dopant_A": 2.2}, {"what": "N", "bonded_sites": ["Hf", "Ta", "Zr", "Zr"], "nearest_dopant_A": 2.2}]}, "tetragonal (P4₂/nmc)": {"search": "PET-MAD relaxed 171 starts, of which 168 kept this phase, and r²SCAN+rVV10 refined 18.", "r²SCAN+rVV10": {"a_b_c_A": [5.207, 5.064, 5.067], "volume_per_cation_site_A3": 33.4, "by_element": {"Ta": {"coordination": 4.6, "bond_A": 1.953, "bader_charge_e": 2.9}, "Hf": {"coordination": 6.4, "bond_A": 2.129, "bader_charge_e": 2.73}, "Zr": {"coordination": 6.7, "bond_A": 2.156, "bader_charge_e": 2.69}, "O": {"coordination": 3.2, "bond_A": 2.131, "bader_charge_e": -1.35}, "N": {"coordination": 2.9, "bond_A": 2.056, "bader_charge_e": -1.65}}, "rms_shift_from_the_pure_phase_A": 0.15, "share_of_Hf_and_Zr_with_eight_bonds_of_those_that_vacancies_allow": 0.87}, "r²SCAN": {"a_b_c_A": [5.239, 5.073, 5.1]}, "PBEsol": {"a_b_c_A": [5.189, 5.057, 5.061]}, "LDA": {"a_b_c_A": [5.113, 5.015, 5.017]}, "gap_eV": {"r²SCAN+rVV10": 4.27, "r²SCAN": 4.28, "PBEsol": 3.79, "LDA": 3.7, "HSE06": 5.29}, "last_filled_and_first_empty_levels'_shifts_from_the_polar_phase_eV": {"HSE06": [-0.14, 0.2]}, "lowest_sites_found": [{"what": "N", "bonded_sites": ["Hf", "Hf", "Ta", "Zr"], "nearest_dopant_A": 2.1}, {"what": "N", "bonded_sites": ["Hf", "Ta", "Zr", "Zr"], "nearest_dopant_A": 2.1}]}, "non-polar orthorhombic (Pbcn)": {"search": "PET-MAD relaxed 171 starts, of which 171 kept this phase, and r²SCAN+rVV10 refined 18.", "r²SCAN+rVV10": {"a_b_c_A": [5.687, 4.944, 5.193], "volume_per_cation_site_A3": 36.5, "by_element": {"Ta": {"coordination": 5.4, "bond_A": 1.994, "bader_charge_e": 2.92}, "Hf": {"coordination": 5.8, "bond_A": 2.081, "bader_charge_e": 2.73}, "Zr": {"coordination": 5.8, "bond_A": 2.098, "bader_charge_e": 2.7}, "O": {"coordination": 2.9, "bond_A": 2.085, "bader_charge_e": -1.36}, "N": {"coordination": 2.6, "bond_A": 2.001, "bader_charge_e": -1.62}}}, "r²SCAN": {"a_b_c_A": [5.731, 4.937, 5.217]}, "PBEsol": {"a_b_c_A": [5.693, 4.937, 5.188]}, "gap_eV": {"r²SCAN+rVV10": 4.18, "r²SCAN": 4.13, "PBEsol": 3.7, "HSE06": 5.15}, "last_filled_and_first_empty_levels'_shifts_from_the_polar_phase_eV": {"HSE06": [0.0, 0.2]}, "lowest_sites_found": [{"what": "N", "bonded_sites": ["Hf", "Ta", "Zr"], "nearest_dopant_A": 2.0}, {"what": "N", "bonded_sites": ["Hf", "Ta", "Zr"], "nearest_dopant_A": 2.0}]}}, "r²SCAN+rVV10_structure_of_the_polar_phase": {"cell_A": [[10.492, 0.0, 0.0], [0.0, 10.062, 0.0], [0.0, 0.0, 10.119]], "fractional_positions": {"Ta": "0.0114 0.0135 0.0036; 0.2305 0.5134 0.2462", "Hf": "0.0160 0.0086 0.5005; 0.9830 0.2419 0.7487; 0.0153 0.5070 0.4992; 0.9857 0.7388 0.2485; 0.2656 0.2423 0.4995; 0.2656 0.7402 0.4991; 0.4853 0.2432 0.2517; 0.4841 0.2412 0.7497; 0.5168 0.5082 0.0002; 0.5171 0.5071 0.5012; 0.4846 0.7409 0.2496; 0.7331 0.0093 0.7492; 0.7695 0.2377 0.0004; 0.7662 0.2406 0.5000; 0.7644 0.7434 0.0032", "Zr": "0.9834 0.2368 0.2493; 0.0171 0.5112 0.0020; 0.9845 0.7420 0.7484; 0.2355 0.0070 0.2498; 0.2336 0.0068 0.7515; 0.2654 0.2439 0.9999; 0.2348 0.5086 0.7481; 0.2626 0.7398 0.0015; 0.5152 0.0095 0.0007; 0.5157 0.0086 0.4988; 0.4850 0.7412 0.7504; 0.7371 0.0098 0.2468; 0.7342 0.5077 0.2498; 0.7354 0.5079 0.7531; 0.7664 0.7420 0.4995", "O": "0.1356 0.1403 0.1237; 0.1174 0.1433 0.3768; 0.1337 0.1460 0.6273; 0.1084 0.1409 0.8799; 0.0723 0.4063 0.1824; 0.1841 0.4111 0.4232; 0.0669 0.4088 0.6759; 0.1816 0.4073 0.9248; 0.1177 0.6417 0.3763; 0.1331 0.6452 0.6238; 0.1157 0.6456 0.8739; 0.0654 0.9093 0.1741; 0.1829 0.9083 0.4299; 0.0652 0.9116 0.6802; 0.1820 0.9137 0.9349; 0.3846 0.1118 0.1268; 0.3662 0.1073 0.3753; 0.3833 0.1063 0.6252; 0.3646 0.1088 0.8752; 0.3147 0.3503 0.1817; 0.4337 0.3395 0.4320; 0.3170 0.3400 0.6783; 0.4340 0.3407 0.9298; 0.3840 0.6023 0.1280; 0.3608 0.6028 0.3705; 0.3838 0.6060 0.6220; 0.3669 0.6042 0.8757; 0.3201 0.8414 0.1810; 0.4334 0.8370 0.4304; 0.3143 0.8388 0.6796; 0.4338 0.8415 0.9297; 0.6325 0.1482 0.1253; 0.6171 0.1465 0.3745; 0.6330 0.1456 0.6251; 0.6177 0.1451 0.8742; 0.5652 0.4113 0.1816; 0.6832 0.4099 0.4323; 0.5655 0.4106 0.6816; 0.6839 0.4112 0.9345; 0.6320 0.6461 0.1253; 0.6139 0.6437 0.3761; 0.6345 0.6432 0.6262; 0.6162 0.6453 0.8774; 0.5667 0.9103 0.1807; 0.6843 0.9112 0.4334; 0.5658 0.9114 0.6817; 0.6849 0.9112 0.9307; 0.8669 0.1044 0.3777; 0.8830 0.1051 0.6247; 0.8689 0.1024 0.8718; 0.8176 0.3403 0.1794; 0.9321 0.3393 0.4324; 0.8153 0.3379 0.6811; 0.9319 0.3416 0.9260; 0.8821 0.6049 0.1255; 0.8683 0.6045 0.3755; 0.8849 0.6040 0.6259; 0.8658 0.6142 0.8771; 0.8146 0.8339 0.1857; 0.9364 0.8391 0.4317; 0.8160 0.8399 0.6831; 0.9360 0.8502 0.9383", "N": "0.1382 0.6379 0.1308; 0.8878 0.1001 0.1201"}}, "notes_on_the_results": {"doubts": ["Of the Hf and Zr that could have eight bonds in the tetragonal cell, fewer keep them in r²SCAN (47%) than in r²SCAN+rVV10 (87%). So that cell has distorted there, and part of the difference between the functionals is one of structure.", "In LDA, the Pbcn phase relaxed to a structure nearer to the tetragonal phase. It ended 0.09 Å rms from the pure tetragonal phase, with 0 atoms over 0.7 Å from its sites, and 5% of the way to the polar phase."]}, "run_times": ["one phase's search with PET-MAD, and its r²SCAN+rVV10 relaxations in our DFT code, 20 runs (96 atoms): 723 to 6,421 s each on 8 vCPUs (AMD EPYC, Intel Xeon).", "tighter r²SCAN+rVV10 relaxations of the phases in our DFT code, 15 runs (96 atoms): 63 to 205 s each on 8 vCPUs (AMD EPYC, Intel Xeon).", "r²SCAN+rVV10 single points in our DFT code, with a search for lower electronic states and Bader charges (96 atoms): 2,018 s on 8 vCPUs (AMD EPYC).", "the phases, bands and saddle relaxed again in r²SCAN, in our DFT code, with steps from PET-MAD (96 atoms): 2,975 s on 8 vCPUs (Intel Xeon).", "tighter r²SCAN relaxations of the phases in our DFT code (96 atoms): 305 s on 8 vCPUs (AMD EPYC).", "r²SCAN single points in our DFT code, with a search for lower electronic states (96 atoms): 1,348 s on 8 vCPUs (Intel Xeon).", "the phases, bands and saddle relaxed again in PBEsol, in our DFT code, with steps from PET-MAD (96 atoms): 1,237 s on 8 vCPUs (AMD EPYC).", "tighter PBEsol relaxations of the phases in our DFT code (96 atoms): 367 s on 8 vCPUs (Intel Xeon).", "PBEsol single points in our DFT code, with a search for lower electronic states (96 atoms): 404 s on 8 vCPUs (Intel Xeon).", "the phases, bands and saddle relaxed again in LDA, in our DFT code, with steps from PET-MAD (96 atoms): 2,713 s on 8 vCPUs (Intel Xeon).", "tighter LDA relaxations of the phases in our DFT code (96 atoms): 467 s on 8 vCPUs (Intel Xeon).", "LDA single points in our DFT code, with a search for lower electronic states (96 atoms): 232 s on 8 vCPUs (Intel Xeon).", "HSE06 single points in our DFT code, with a search for lower electronic states (96 atoms): 3,432 s on 16 vCPUs (Intel Xeon).", "r²SCAN+rVV10 single points in our DFT code, with a search for lower electronic states, 3 runs (96 atoms): 329 to 1,081 s each on 8 vCPUs (Intel Xeon).", "HSE06 single points in our DFT code, with a search for lower electronic states (96 atoms): 106 s on one H100."]}